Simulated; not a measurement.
{"formula": "Hf3Ir6Si5", "space_group": "Pmmn", "property": "Bader charges", "method": {"name": "r²SCAN, with Bader's analysis of the density", "program": "our DFT code", "known_error": "In our tests on over 100 crystals, our DFT code's and VASP's mean charges of an element differed by 0.01 e in the median, and by about 0.3 e at most, in perchlorates, where our DFT code's match a calculation with all the electrons."}, "notes": ["Sites are numbered by element in the order of the structure's list, and are given only where an element's atoms differ by 0.05 e or more.", "A Bader charge is not an oxidation state: in a salt it's usually smaller, and in an alloy it also counts how the atoms share the space.", "Our own script averages the atoms' charges, and gives any maximum of the density on a bond between two like atoms of a non-metal or metalloid to those atoms.", "Electrons between the atoms, as in an electride, count as an atom's unless the density has a maximum there.", "The values leave out spin–orbit coupling."], "values": {"mean_charges_e": {"Hf": 1.86, "Ir": -1.61, "Si": 0.82}, "charges_of_unlike_sites_e": {"Hf1": 1.81, "Hf2": 1.88, "Ir1": -1.36, "Ir2": -1.52, "Ir3": -1.55, "Ir4": -1.83, "Si1": 0.86, "Si2": 0.65, "Si3": 0.96}, "mean_basin_volumes_Å3": {"Hf": 12.6, "Ir": 20.2, "Si": 10.6}}, "structure": {"origin_choice": 2, "cell": {"a": 3.978, "b": 11.978, "c": 8.888}, "sites": [["Hf", "2a", 0.25, 0.25, 0.2496], ["Hf", "4e", 0.25, 0.5539, 0.2447], ["Ir", "2b", 0.25, 0.75, 0.0145], ["Ir", "2b", 0.25, 0.75, 0.3749], ["Ir", "4e", 0.25, 0.0867, 0.987], ["Ir", "4e", 0.25, 0.5651, 0.5884], ["Si", "2a", 0.25, 0.25, 0.8135], ["Si", "4e", 0.25, 0.1361, 0.5299], ["Si", "4e", 0.25, 0.5916, 0.8527]], "relaxed_in": "r²SCAN", "starting_structure": "a calculated one from the Alexandria database"}, "ground_state": {"method": "r²SCAN", "program": "our DFT code", "energy_above_hull_meV_per_atom": 26, "magnetic_order": "none"}, "run_times": {"this_property": ["Our DFT code, r²SCAN single point with Bader charges (28 atoms, 216 k-points): 93 s on 16 vCPUs (Intel Xeon)."]}}